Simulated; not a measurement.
{"formula": "CoTiF6", "space_group": "C2/m", "property": "orbital make-up of the electronic states", "method": {"name": "r²SCAN+U (U = 2.3 eV on Co and 1.4 eV on Ti), with Löwdin's projections of the states", "program": "our DFT code", "known_error": "In our tests on eleven compounds of Cr to Ni, VASP's U, which acts on other orbitals than our DFT code's, gave the d states 1 to 9 points more of the valence edge, in one made the lowest empty state another band's, and moved the d states' centre up by up to 0.4 eV and the anion's p down by up to 0.6 in the five where those were compared, while another choice of orbitals often changes a share by 10 to 60% of itself."}, "notes": ["Our DFT code projects the states on free atoms' orbitals, made orthogonal by Löwdin's method, and our own script averages over energy, so counts and shares are approximate.", "A shell's centre is the mean energy of the middle 80% of its filled states, over all its element's atoms, and its marks are the means around their 10% and 90% points. Its count includes its share of the bonds, so a formally empty shell has one too.", "What a shell has below the lowest energy that is counted, as in the 2s bands of N, O and F, is left out, so its count can be short.", "Energies are from the valence-band top, and states are counted down to −12 eV. A shell may have gaps between its marks, so its centre is a mean and needn't be a level. Weight in a distant band can pull a mark far out, and the centre too.", "The U lowers the filled states of the shell that it acts on and raises the empty ones, so these figures depend on its size.", "The shares of the highest filled and the lowest empty state are means over any states that are degenerate with them. Those within 0.3 eV can differ, since a flatter band nearby can outweigh that state.", "The rest of the states lies in shells that aren't named, such as most elements' outer s, or in no orbital, as between the atoms. Most metals' empty p shells aren't projected on, so their neighbours' counts and shares take in part of that weight.", "The remaining notes are on the crystal's structure and ground state.", "In our tests on five chlorides and bromides, the gap in r²SCAN with a U was up to 1.5 eV too narrow. We have tested no fluoride, whose gap may be several eV too narrow.", "r²SCAN+U can choose the wrong magnetic order, or give one to a crystal that really has none."], "caution": "The crystal's structure or ground state is in some doubt; see the notes after the results.", "values": {"filled_shells": {"Co 3d": {"electrons_per_atom": 7.1, "centre_eV": -2.09, "lower_mark_eV": -5.4, "upper_mark_eV": -0.1}, "Ti 3d": {"electrons_per_atom": 1.7, "centre_eV": -5.03, "lower_mark_eV": -6.3, "upper_mark_eV": -3.1}, "F 2p": {"electrons_per_atom": 5.6, "centre_eV": -3.94, "lower_mark_eV": -5.8, "upper_mark_eV": -2.5}}, "shares_within_0.3_eV_of_the_valence_band_top_percent": {"Co 3d": 87, "F 2p": 11, "Ti 3d": 1}, "shares_within_0.3_eV_of_the_conduction_band_bottom_percent": {"Ti 3d": 81, "F 2p": 14, "Co 3d": 1, "the rest": 3}, "shares_of_the_highest_filled_state_percent": {"Co 3d": 85, "F 2p": 15}, "shares_of_the_lowest_empty_state_percent": {"Ti 3d": 76, "F 2p": 11, "Co 3d": 10, "the rest": 4}}, "structure": {"cell": {"a": 9.148, "b": 5.543, "c": 5.275, "beta": 124.35}, "sites": [["Co", "2a", 0, 0, 0], ["Ti", "2d", 0, 0.5, 0.5], ["F", "4i", 0.2616, 0, 0.1667], ["F", "8j", 0.0492, 0.2611, 0.3074]], "relaxed_in": "r²SCAN+U (U = 2.3 eV on Co and 1.4 eV on Ti)", "starting_structure": "a calculated one from the Alexandria database"}, "ground_state": {"method": "r²SCAN+U", "program": "our DFT code", "energy_above_hull_meV_per_atom": 0, "magnetic_order": "antiferromagnetic"}, "notes_on_the_results": {"notes": ["The remaining notes are on the crystal's structure and ground state.", "The electrons with a U may settle in several states, and this is the lowest that a search found in this cell."]}, "run_times": {"this_property": ["Our DFT code, r²SCAN+U single point with density of states (16 atoms, 6×6×6 k-mesh, 13×13×13 k-mesh for the density of states, spin-polarised): 94 s on 16 vCPUs (AMD EPYC)."]}}